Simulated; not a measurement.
{"formula": "MgBeS2", "space_group": "I-42d", "property": "lattice thermal conductivity", "of": {"temperature_K": 300}, "method": {"name": "the phonons' Boltzmann equation with three-phonon, four-phonon and isotope scattering, and wave-like tunnelling between branches, on forces from r²SCAN", "program": "The DFT code, phono3py 4.13 and FourPhonon 1.3, with our own scripts for the force constants", "known_error": "In our test of r²SCAN near 300 K on 44 crystals that are bonded in three dimensions, it lay typically 13% above single crystals' measured values and 50% above polycrystals', and one in ten was off by a factor of 2."}, "notes": ["Mg and Be are ordered here on sites with like surroundings, over which a real sample may mix them at random. The conductivity is the ordered model's. Scattering by disorder is left out, so the disordered alloy's may be several times lower, above all where it mixes unlike masses.", "The conductivity is a mean over directions, for the perfect lattice as it is at 0 K, whether or not that survives to this temperature.", "The force constants were fitted to the forces in 140 randomly displaced supercells, with Born charges found by perturbation theory with r²SCAN.", "The strongest bonds set the cubic forces' share, which says little of a loosely held atom.", "The carriers' medians are weighted by the heat that each mode carries, and that of the free path needn't be the product of the other two. These medians follow whichever modes still carry the heat, so more scattering can raise them.", "Branches are counted from the lowest at each wavevector.", "The phonons' mesh has 1,210 wavevectors, and a listed mode's share of the heat is that of all its equivalent wavevectors together. The modes nearest Γ also stand for the longer waves that the mesh misses, so their shares, and those of the lowest frequencies, depend on the mesh.", "Tunnelling between branches is in the conductivity, and is left out of the shares of the heat and of the medians.", "The grains' walls are taken to scatter every phonon. The values by axis within one grain have the bulk crystal's tunnelling.", "Wavevectors q are in the reciprocal axes of the conventional cell.", "The remaining notes are on the crystal's structure and ground state.", "The gap in r²SCAN is typically 20 to 30% too narrow, by our tests."], "values": {"conductivity_W_per_m_K": 24, "conductivity_by_axis_W_per_m_K": {"a": 26, "b": 26, "c": 22}, "isotopically_pure_conductivity_W_per_m_K": 25, "conductivity_in_100_nm_grains_W_per_m_K": 12, "conductivity_by_axis_within_one_100_nm_grain_W_per_m_K": {"a": 13, "b": 13, "c": 11}, "frequency_below_which_heat_is_carried_in_100_nm_grains_cm-1": {"50%": 115, "90%": 263}, "percent_of_heat_by_the_lowest_three_branches_in_100_nm_grains": 58, "lattice_thermal_diffusivity_mm2_per_s": 13, "isochoric_heat_capacity_MJ_per_m3_K": 1.85, "heat_carriers": {"median_free_path_nm": 94, "median_speed_km_per_s": 3.8, "median_lifetime_ps": 23, "percent_of_heat_capacity_that_carries_half_the_heat": 1.7}, "frequency_below_which_heat_is_carried_cm-1": {"50%": 86, "90%": 223}, "percent_of_heat_by_frequency_cm-1": {"0 to 50": 24, "50 to 100": 38, "100 to 150": 16, "150 to 200": 8, "200 to 250": 8, "250 to 300": 5, "over 300": 2}, "percent_of_heat_by_branch": {"1": 27, "2": 25, "3": 24, "4": 2, "5": 4, "6": 2, "7 to 24": 16}, "modes_that_carry_the_most_heat": [{"branch": 3, "at": "q = (1/11, 0, 0)", "equivalent_wavevectors": 4, "frequency_cm-1": 41, "speed_km_per_s": 7.2, "lifetime_ps": 110, "percent_of_heat": 4.0}, {"branch": 1, "at": "q = (1/11, 0, 0)", "equivalent_wavevectors": 4, "frequency_cm-1": 22, "speed_km_per_s": 4.0, "lifetime_ps": 360, "percent_of_heat": 3.8}, {"branch": 3, "at": "q = (1/11, 0, 1/5)", "equivalent_wavevectors": 8, "frequency_cm-1": 65, "speed_km_per_s": 7.3, "lifetime_ps": 54, "percent_of_heat": 3.7}, {"branch": 2, "at": "q = (1/11, 0, 0)", "equivalent_wavevectors": 4, "frequency_cm-1": 27, "speed_km_per_s": 4.6, "lifetime_ps": 230, "percent_of_heat": 3.2}, {"branch": 3, "at": "q = (1/11, 1/11, 0)", "equivalent_wavevectors": 4, "frequency_cm-1": 59, "speed_km_per_s": 7.2, "lifetime_ps": 60, "percent_of_heat": 1.8}, {"branch": 3, "at": "q = (2/11, 1/11, 1/5)", "equivalent_wavevectors": 16, "frequency_cm-1": 108, "speed_km_per_s": 6.7, "lifetime_ps": 20, "percent_of_heat": 1.6}, {"branch": 3, "at": "q = (0, 0, 1/5)", "equivalent_wavevectors": 2, "frequency_cm-1": 42, "speed_km_per_s": 6.3, "lifetime_ps": 85, "percent_of_heat": 1.4}, {"branch": 3, "at": "q = (1/11, 1/11, 1/5)", "equivalent_wavevectors": 8, "frequency_cm-1": 83, "speed_km_per_s": 7.6, "lifetime_ps": 22, "percent_of_heat": 1.4}], "heat_capacity_weighted_anharmonic_linewidth_percent_of_frequency": 0.6, "cubic_forces_at_classical_thermal_displacements_percent_of_harmonic": 18, "four_phonon_percent_of_heat_carrying_phonons_scattering": 5, "tunnelling_percent_of_conductivity": 1}, "structure": {"cell": {"a": 5.361, "c": 10.105}, "sites": [["Mg", "4a", 0, 0, 0], ["Be", "4b", 0, 0, 0.5], ["S", "8d", 0.2986, 0.25, 0.125]], "relaxed_in": "r²SCAN", "starting_structure": "a calculated one from the Alexandria database"}, "ground_state": {"method": "r²SCAN", "program": "dft", "energy_above_hull_meV_per_atom": 63, "magnetic_order": "none"}, "notes_on_the_results": {"notes": ["The conductivity would be 6% higher without four-phonon scattering, and 1% lower in the relaxation-time approximation.", "Our own correction for the longest sound waves, which phono3py's mesh samples poorly, gives 11% of the conductivity.", "By the fitted force constants, the lowest optical mode at Γ is 157 cm⁻¹, moving the atoms mostly perpendicular to c, with 58% of its kinetic energy on S and 40% on Mg; and the lowest mode of the waves that double the cell, at q = (1/2, 1/2, 0), is 104 cm⁻¹, with 56% of its kinetic energy on S and 42% on Mg.", "A separate calculation of its harmonic spectrum, by frozen waves, found no imaginary mode at its own wavevectors."]}, "run_times": {"this_property": ["Drawing of randomly displaced supercells: 1 s on 4 vCPUs (AMD EPYC).", "r²SCAN single point, 46 runs: from 7 s (24 atoms, 32 k-points) to 14 s (40 atoms, 24 k-points) on 16 vCPUs (AMD EPYC), summing to 6.7 min.", "r²SCAN single point, 98 runs: from 8 s (24 atoms, 12 k-points) to 25 s (40 atoms, 9 k-points) on 4 vCPUs (AMD EPYC), summing to 24 min.", "r²SCAN DFPT permittivity and Born charges with their ground state (8 atoms, 75 k-points, further k-points of its own for the field's response): 11 s on 4 vCPUs (AMD EPYC).", "phono3py and FourPhonon, phonon Boltzmann transport with three-phonon scattering and randomly sampled four-phonon processes, after a fit of force constants to given forces (8 atoms, 1,210 three-phonon q-points): 3.1 min on 16 vCPUs (Intel Xeon).", "Together these used 4.3 vCPU-hours."]}}